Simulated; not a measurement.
{"formula": "C32H36N2", "space_group": "P-1", "property": "spin–orbit splittings at the band edges", "method": {"name": "r²SCAN with spin–orbit coupling", "program": "dft", "known_error": "In our tests on 11 semiconductors with no atom heavier than tellurium, r²SCAN's split-off energies were typically 5% under the measured ones (in Carrier and Wei, arXiv:cond-mat/0403409), while its gaps are usually too narrow, and its spin splittings have had only one test against measurement (Sakano et al., arXiv:1205.3005)."}, "notes": ["The bands, and so the gap, were made self-consistent with spin–orbit coupling, with no atom moved.", "The crystal has an inversion, which with time reversal keeps every level twofold, so no band's spins are split.", "Coordinates of k are in the reciprocal axes of the conventional cell."], "caution": "The crystal's structure or ground state is in some doubt; see the notes after the results.", "structure": {"cell": {"a": 6.036, "b": 8.446, "c": 12.295, "alpha": 83.54, "beta": 79.79, "gamma": 72.39}, "sites": [["C", "2i", 0.0081, 0.0391, 0.3857], ["C", "2i", 0.0139, 0.7761, 0.9516], ["C", "2i", 0.1255, 0.0676, 0.5605], ["C", "2i", 0.1312, 0.1027, 0.4463], ["C", "2i", 0.2123, 0.8056, 0.7568], ["C", "2i", 0.213, 0.1105, 0.0854], ["C", "2i", 0.212, 0.1213, 0.2083], ["C", "2i", 0.2269, 0.8121, 0.8781], ["C", "2i", 0.2319, 0.1463, 0.627], ["C", "2i", 0.2333, 0.5451, 0.3137], ["C", "2i", 0.2962, 0.5545, 0.1993], ["C", "2i", 0.3422, 0.6108, 0.3804], ["C", "2i", 0.3881, 0.2335, 0.5925], ["C", "2i", 0.4167, 0.3086, 0.7809], ["C", "2i", 0.4739, 0.6262, 0.1527], ["C", "2i", 0.4838, 0.3117, 0.6652], ["H", "2i", 0.0223, 0.6455, 0.9454], ["H", "2i", 0.018, 0.7908, 0.0384], ["H", "2i", 0.0947, 0.49, 0.3511], ["H", "2i", 0.1694, 0.1334, 0.715], ["H", "2i", 0.2237, 0.6776, 0.7391], ["H", "2i", 0.2116, 0.2479, 0.2234], ["H", "2i", 0.2277, 0.1874, 0.4049], ["H", "2i", 0.2311, -0.019, 0.0716], ["H", "2i", 0.2082, 0.5063, 0.1468], ["H", "2i", 0.2337, 0.9365, 0.8917], ["H", "2i", 0.2882, 0.6071, 0.4695], ["H", "2i", 0.2796, 0.253, 0.8194], ["H", "2i", 0.359, 0.839, 0.7039], ["H", "2i", 0.3664, 0.1416, 0.0372], ["H", "2i", 0.3699, 0.0339, 0.2351], ["H", "2i", 0.39, 0.7228, 0.8979], ["H", "2i", 0.458, 0.2443, 0.505], ["H", "2i", 0.4727, 0.3687, 0.9364], ["N", "2i", 0.0083, 0.0782, 0.2712]], "relaxed_in": "r²SCAN+rVV10", "starting_structure": "a measured one from the Crystallography Open Database"}, "values": {"r²SCAN_gap_without_the_coupling_eV": 1.56, "r²SCAN_gap_with_the_coupling_eV": 1.56, "valence_top_at": "near k = (0.04, 0.27, 0.48)", "conduction_bottom_at": "zone-boundary point k = (0.5, 0.5, 0.5)", "valence_spin_splitting_meV": 0, "valence_spin_splitting_coefficient_α_eV_Å": 0, "conduction_spin_splitting_meV": 0, "conduction_spin_splitting_coefficient_α_eV_Å": 0}, "ground_state": {"method": "r²SCAN+rVV10", "program": "dft", "energy_above_hull_meV_per_atom": 137, "magnetic_order": "none"}, "notes_on_the_results": {"notes": ["Without the coupling, neither edge is a threefold level that lies clear of the other bands, so no split-off energy is given.", "The remaining notes are on the crystal's structure and ground state.", "Its volume ends 5% smaller than in the measured structure from which it began. The calculation leaves out thermal and zero-point expansion.", "In our tests on crystals of molecules, so narrow a gap in r²SCAN+rVV10 was typically 25 to 40% narrower than HSE06's, which may itself be too narrow."]}, "run_times": {"this_property": ["r²SCAN single point, 2 runs (70 atoms): 11 s (18 k-points) and 20 s (80 k-points) on 16 vCPUs (Intel Xeon).", "r²SCAN single point with band energies, 3 runs (70 atoms, 18 k-points): from 19 s (bands at 82 k-points) to 33 s (bands at 110 k-points) on 16 vCPUs (Intel Xeon), summing to 83 s.", "r²SCAN+SOC single point with band energies (70 atoms, 18 k-points, with a search for the band edges over many further k-points): 33 s on 16 vCPUs (Intel Xeon).", "Together these used 39 vCPU-minutes."]}}